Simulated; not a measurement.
{"series": "Exchange of NEt2 in M(NEt2)4 with H2S, in the gas", "what_changes": "the central atom, M", "about": "These values are gathered from the members' own records, and the series may have further members that aren't given here. A pair of members is compared in the methods that have both. The methods disagree on it if two put it in opposite orders, each by more than any stated margin, and it's otherwise too close to tell if one is within that margin. Signs are counted likewise. A percentage is null where the mean size is within the margin. Agreement between methods doesn't show that they're right.", "quantities": [{"quantity": "the reaction's enthalpy at 298 K, in kJ/mol", "methods_and_checks": ["Single points, in Gaussian bases, on PBE0-D3(BJ) structures, with shared vibrational and spin–orbit terms. CCSD(T) is in a triple-zeta basis, with MP2's correction to quadruple zeta. A member may never have been made. The check that follows covers only the members that are marked as within it. On 30 measured exchange enthalpies (nearly all the mean, per ligand, of replacing all of a centre's halides, methyls or hydrides with HF or water), ωB97M-V is off by a mean of 5 kJ/mol (11%), and passes the marks that were set beforehand."], "members": [{"member": "Ti(NEt2)4", "ωB97M-V": -46.1, "PBE0-D3(BJ)": -52.9, "r²SCAN-D4": -53.2, "ωB97M(2)": -53.0}, {"member": "Zr(NEt2)4", "ωB97M-V": -55.2, "PBE0-D3(BJ)": -60.4, "r²SCAN-D4": -59.7, "ωB97M(2)": -58.3}, {"member": "Hf(NEt2)4", "ωB97M-V": -44.9, "PBE0-D3(BJ)": -52.0, "r²SCAN-D4": -51.9, "ωB97M(2)": -46.2}, {"member": "Si(NEt2)4", "ωB97M-V": 2.1, "PBE0-D3(BJ)": -15.1, "r²SCAN-D4": -8.8, "ωB97M(2)": -2.5}, {"member": "Ge(NEt2)4", "ωB97M-V": -36.9, "PBE0-D3(BJ)": -49.5, "r²SCAN-D4": -47.4, "ωB97M(2)": -40.4}, {"member": "Sn(NEt2)4", "ωB97M-V": -61.7, "PBE0-D3(BJ)": -73.9, "r²SCAN-D4": -70.3, "ωB97M(2)": -63.5}], "agreement": {"margin": 4.0, "all methods": {"on_each_member's_sign": {"agree": 5, "disagree": 0, "too_close_to_tell": 1}, "on_each_pair's_order": {"agree": 12, "disagree": 0, "too_close_to_tell": 3}}, "PBE0-D3(BJ) against ωB97M-V": {"on_each_member's_sign": {"agree": 5, "disagree": 0, "too_close_to_tell": 1}, "on_each_pair's_order": {"agree": 12, "disagree": 0, "too_close_to_tell": 3}, "mean_difference": -10.2, "mean_absolute_difference_as_percent_of_the_mean_size": 24.7, "mean_absolute_difference_in_changes_between_members_as_percent_of_their_mean_size": 22.0}, "r²SCAN-D4 against ωB97M-V": {"on_each_member's_sign": {"agree": 5, "disagree": 0, "too_close_to_tell": 1}, "on_each_pair's_order": {"agree": 14, "disagree": 0, "too_close_to_tell": 1}, "mean_difference": -8.1, "mean_absolute_difference_as_percent_of_the_mean_size": 19.7, "mean_absolute_difference_in_changes_between_members_as_percent_of_their_mean_size": 11.7}, "ωB97M(2) against ωB97M-V": {"on_each_member's_sign": {"agree": 5, "disagree": 0, "too_close_to_tell": 1}, "on_each_pair's_order": {"agree": 14, "disagree": 0, "too_close_to_tell": 1}, "mean_difference": -3.53, "mean_absolute_difference_as_percent_of_the_mean_size": 8.6, "mean_absolute_difference_in_changes_between_members_as_percent_of_their_mean_size": 9.8}}}, {"quantity": "the saddle point's enthalpy over the separate reactants at 298 K, in kJ/mol", "methods_and_checks": ["Single points, in Gaussian bases, on PBE0-D3(BJ) structures, with shared vibrational and spin–orbit terms. CCSD(T) is in a triple-zeta basis, with MP2's correction to quadruple zeta. A member may never have been made. The check that follows covers only the members that are marked as within it. A check on 9 measured activation energies (of β-hydride elimination from alkyls of B, Al and Ga, and of the decay of SiH4, Si2H6 and GeH4) missed its marks, as only 5 gave a saddle in PBE0. With ωB97M-V added for such saddles, 9 of the same cases give one, and ωB97M-V is off by a mean of 10 kJ/mol (6.3%), and most on Si2H6, whose saddle lies under its products. Its changes between like molecules are 83% off, and too few are clear for a verdict. Any complex of the two reactants isn't calculated here. Where a Lewis acid meets a base such as NH3 or H2O, the barrier from their complex can be higher by 100 kJ/mol or more."]}]}